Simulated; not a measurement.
{"formula": "Mo3Cr3Si2", "space_group": "R32", "property": "Bader charges", "method": {"name": "r²SCAN, with Bader's analysis of the density", "program": "our DFT code", "known_error": "In our tests on over 100 crystals, our DFT code's and VASP's mean charges of an element differed by 0.01 e in the median, and by about 0.3 e at most, in perchlorates, where our DFT code's match a calculation with all the electrons."}, "notes": ["A Bader charge is not an oxidation state: in a salt it's usually smaller, and in an alloy it also counts how the atoms share the space.", "Our own script averages the atoms' charges, and gives any maximum of the density on a bond between two like atoms of a non-metal or metalloid to those atoms.", "Electrons between the atoms, as in an electride, count as an atom's unless the density has a maximum there.", "The remaining notes are on the crystal's structure and ground state.", "r²SCAN puts the magnetic metals Cr, Fe and Co too low in energy beside many of their compounds, so one that has been made can seem unstable, most of all where that element is among its competing phases.", "r²SCAN can give a metal moments that are too large, or that the real one lacks, and can choose the wrong order."], "structure": {"cell": {"a": 6.666, "c": 8.147}, "sites": [["Mo", "9d", 0.2495, 0, 0], ["Cr", "9e", 0.7489, 0, 0.5], ["Si", "6c", 0, 0, 0.2583]], "relaxed_in": "r²SCAN", "starting_structure": "a calculated one from the Materials Project"}, "values": {"mean_charges_e": {"Mo": 0.03, "Cr": 0.45, "Si": -0.73}, "mean_basin_volumes_Å3": {"Mo": 14.7, "Cr": 10.5, "Si": 14.5}}, "ground_state": {"method": "r²SCAN", "program": "our DFT code", "energy_above_hull_meV_per_atom": 74, "magnetic_order": "ferrimagnetic"}, "run_times": {"this_property": ["Our DFT code, r²SCAN single point with Bader charges (8 atoms, 864 k-points, spin-polarised): 1.9 min on 16 vCPUs (AMD EPYC)."]}}